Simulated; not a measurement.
{"formula": "Cu2CdGeS4", "space_group": "Pmn2_1", "property": "the gap in a hybrid made for molecules, with unscreened exchange at long range", "method": {"name": "a long-range corrected hybrid, starting from the crystal as relaxed in r²SCAN", "program": "dft", "settings": {"hybrid": "CAM-B3LYP"}, "run_in": "CAM-B3LYP", "as_run": ["The DFT code calculated the crystal as relaxed in r²SCAN, with no atom moved, in CAM-B3LYP, which has 19% exact exchange at short range and 65% at long range, with parameters fitted to molecules."], "in_general": "CAM-B3LYP (Yanai et al., 2004) and LC-ωPBE (Vydrov and Scuseria, 2006) lack a crystal's screening. Spin–orbit coupling and zero-point motion are left out. Allowing for those, in our tests CAM-B3LYP's gaps were 1 to 3 eV too wide in semiconductors and main-group oxides, and LC-ωPBE's 4 to 5, reaching 5 and 7 with partly filled d shells. CAM-B3LYP was within about 1 eV in alkali halides and alkaline-earth fluorides. The DFT code gives the levels and the moments. Our own scripts find the band edges, taking levels between the k-mesh's points from a like hybrid of shorter range."}, "notes": ["The DFT code calculated the crystal as relaxed in r²SCAN, with no atom moved, in CAM-B3LYP, which has 19% exact exchange at short range and 65% at long range, with parameters fitted to molecules."], "values": {"band_gap_by_CAM-B3LYP_in_eV": 4.36}, "structure": {"cell": {"a": 7.698, "b": 6.536, "c": 6.293}, "sites": [["Cu", "4b", 0.2494, 0.172, 0], ["Cd", "2a", 0, 0.3423, 0.498], ["Ge", "2a", 0, 0.6776, 0.9958], ["S", "2a", 0, 0.3451, 0.9027], ["S", "2a", 0, 0.7047, 0.3523], ["S", "4b", 0.2304, 0.8449, 0.863]], "relaxed_in": "r²SCAN", "starting_structure": "a measured one from the Crystallography Open Database"}, "notes_on_the_results": {"notes": ["Band gap (CAM-B3LYP): 4.36 eV, direct, at Γ. r²SCAN's own gap is 0.81 eV, and direct."]}, "run_times": {"this_calculation": ["CAM-B3LYP single point (16 atoms, 54 k-points): 5.0 min on 16 vCPUs (Intel Xeon).", "The DFT code, double-range-separated hybrid single point with band energies (16 atoms, 54 k-points, bands at 3 k-points): 5.3 min on 16 vCPUs (Intel Xeon).", "Together these used 2.7 vCPU-hours."]}}